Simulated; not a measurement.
{"formula": "Ba7Ca2Mn3V2O20", "space_group": "R-3m", "property": "phonon spectrum", "method": {"name": "harmonic phonons by finite displacements in r²SCAN+U", "program": "Our DFT code for the forces and phonopy 4.13 for the interpolation, with our own scripts for the force constants and sums", "known_error": "In our tests of r²SCAN, 11 of 136 crystals with a measured structure had an imaginary mode, and in 7 crystals whose lowest mode was at 20i to 73i cm⁻¹, VASP's lay within 9 cm⁻¹ of it."}, "notes": ["The force constants are from frozen waves at 6 distinct wavevectors, on a superlattice that is at least 11 Å across.", "Its magnetic state has less symmetry than its space group, as has any distortion that comes with it, which can split modes, and where it makes two kinds of one named point, the softer is listed.", "The LO–TO splitting is from Born charges and ε∞ found by perturbation theory in our DFT code with PBEsol+U, on the crystal as relaxed in PBEsol+U, with a U of 3.9 eV on Mn and 2.4 eV on V, so the longitudinal modes and the highest frequency are less sure than the rest.", "The optical frequencies at Γ are without the shift of the longitudinal modes.", "The zone's boundary is listed only where a wave doubles the cell.", "The dispersion's lines are in the reciprocal axes of the conventional cell, and run from Γ up to the wave that doubles the primitive cell. A point with * is interpolated, which is least sure for the lowest branches, and can make a real mode imaginary. At ζ = 0 the longitudinal modes have their shift for that direction. The moments make some equivalent directions unlike. Each line is only one of those, and its indices don't say which. Only the lowest and the highest modes are listed, and … stands for the rest.", "A negative frequency is an imaginary one.", "Wavevectors q are in the reciprocal axes of the conventional cell.", "The remaining notes are on the crystal's structure and ground state.", "In our tests on oxides, the gap in r²SCAN with a U missed measured ones by 0.5 eV on average, and was about as often too wide as too narrow.", "r²SCAN+U can choose the wrong magnetic order, or give one to a crystal that really has none."], "caution": "Some of these results are doubtful; see the notes after them.", "values": {"has_imaginary_modes": true, "most_imaginary_frequency_cm-1": -23, "most_imaginary_at": "Γ", "highest_frequency_cm-1": 949, "optical_frequencies_at_gamma_cm-1": [-23, -23, 46, 46, 62, 62, 75, 78, 82, 87, 87, 98, 98, 102, 102, 107, 107, 109, 109, 111, 122, 122, 125, 125, 127, 130, 130, 132, 133, 133, 136, 136, 151, 151, 154, 159, 159, 163, 185, 214, 228, 231, 231, 254, 254, 257, 267, 267, 270, 306, 306, 329, 329, 331, 331, 334, 343, 343, 348, 348, 363, 363, 376, 376, 377, 382, 382, 386, 397, 397, 413, 419, 419, 424, 424, 444, 455, 525, 527, 527, 540, 540, 557, 591, 591, 594, 594, 632, 642, 713, 743, 795, 795, 799, 799, 860, 867, 879, 920], "highest_longitudinal_frequency_at_gamma_cm-1": 946, "frequencies_at_zone_boundary_cm-1": {"q = (0, 0, 3/2)": [-23, -23, 25, 25, 28, 28, 48, 66, 72, 72, 78, 83, 83, 83, 93, 100, 100, 104, 105, 105, 109, 109, 111, 116, 124, 127, 127, 128, 129, 129, 131, 131, 132, 138, 138, 146, 146, 160, 163, 163, 184, 195, 214, 231, 231, 233, 254, 254, 257, 267, 267, 280, 306, 306, 329, 329, 331, 331, 337, 343, 343, 348, 348, 363, 363, 376, 376, 382, 382, 392, 396, 397, 397, 418, 419, 419, 424, 424, 445, 465, 527, 527, 540, 540, 553, 557, 591, 591, 594, 594, 642, 661, 741, 743, 795, 795, 799, 799, 863, 867, 879, 949], "q = (1/2, 0, 1/2)": [13, 55, 61, 67, 72, 76, 76, 76, 84, 85, 86, 90, 92, 96, 96, 96, 102, 103, 107, 115, 115, 118, 125, 125, 126, 128, 137, 142, 145, 145, 157, 157, 157, 165, 172, 174, 181, 181, 192, 193, 194, 206, 232, 233, 237, 242, 245, 250, 264, 266, 276, 280, 291, 295, 314, 316, 321, 330, 336, 340, 345, 352, 353, 355, 366, 376, 376, 379, 379, 385, 387, 391, 395, 408, 416, 425, 433, 439, 446, 452, 463, 504, 526, 540, 563, 565, 591, 594, 602, 626, 658, 663, 693, 704, 796, 797, 830, 838, 864, 871, 884, 889], "q = (0, 1/2, 1)": [14, 54, 61, 67, 72, 76, 76, 77, 84, 86, 87, 91, 95, 96, 97, 97, 102, 103, 104, 108, 115, 120, 121, 124, 125, 134, 135, 136, 145, 153, 154, 158, 159, 159, 175, 178, 184, 185, 187, 190, 193, 206, 228, 233, 236, 241, 245, 251, 266, 266, 277, 279, 292, 295, 313, 317, 319, 329, 331, 345, 346, 348, 351, 362, 363, 376, 377, 378, 380, 386, 386, 391, 395, 408, 416, 425, 429, 440, 446, 455, 464, 504, 526, 540, 563, 565, 591, 594, 602, 626, 658, 663, 693, 704, 796, 797, 830, 838, 864, 871, 884, 889]}, "dispersion_cm-1": {"(ζ, 0, 0)": {"ζ = 0": [-23, -18, 0, 0, 0, 46, 46, 62, 68, 75, 78, 82, 87, 87, 98, 100, 102, 102, 107, "…", 838, 860, 867, 879, 920], "ζ = 3/4*": [-12, 48, 49, 49, 56, 67, 71, 75, 76, 79, 84, 85, 90, 98, 98, "…", 851, 861, 865, 879, 905], "ζ = 3/2": [13, 54, 61, 67, 72, 75, 76, 77, 84, 85, 87, 91, 95, 96, 97, "…", 838, 864, 871, 884, 889]}, "(ζ, ζ, 0)": {"ζ = 0": [-23, -18, 0, 0, 0, 46, 46, 62, 68, 75, 78, 82, 87, 87, 98, 100, 102, 102, 107, "…", 838, 860, 867, 879, 920], "ζ = 1/3*": [34, 42, 62, 63, 63, 82, 83, 84, 85, 86, 88, 92, 95, 97, 99, "…", 843, 854, 873, 881, 883], "ζ = 1/2": [14, 54, 61, 67, 72, 76, 76, 77, 84, 86, 87, 91, 95, 96, 97, "…", 838, 864, 871, 884, 889]}, "(0, 0, ζ)": {"ζ = 0": [-23, -23, 0, 0, 0, 46, 46, 62, 62, 78, 78, 82, 87, 87, 98, 98, 102, 102, 107, 107, "…", 799, 799, 863, 867, 879, 946], "ζ = 3/4*": [-23, -23, 13, 13, 30, 39, 39, 67, 67, 74, 78, 82, 85, 85, 97, 99, 99, 104, 106, 106, "…", 799, 799, 863, 867, 879, 947], "ζ = 3/2": [-23, -23, 25, 25, 28, 28, 48, 66, 72, 72, 78, 83, 83, 83, 93, 100, 100, 104, 105, 105, "…", 799, 799, 863, 867, 879, 949]}}, "density_of_states": {"bin_width_cm-1": 50, "percent_of_modes": [2, 13, 15, 11, 5, 7, 8, 11, 6, 2, 3, 4, 2, 2, 1, 2, 2, 4, 0], "percent_imaginary": 0.3}, "mean_frequency_cm-1": null, "zero_point_energy_meV_per_atom": null, "vibrational_entropy_J_per_K_mol_atoms": null, "isochoric_heat_capacity_J_per_K_mol_atoms": null}, "structure": {"cell": {"a": 5.839, "c": 51.516}, "sites": [["Ba", "3a", 0, 0, 0], ["Ba", "6c", 0, 0, 0.1456], ["Ba", "6c", 0, 0, 0.2264], ["Ba", "6c", 0, 0, 0.3885], ["Ca", "6c", 0, 0, 0.0746], ["Mn", "3b", 0, 0, 0.5], ["Mn", "6c", 0, 0, 0.451], ["V", "6c", 0, 0, 0.3029], ["O", "6c", 0, 0, 0.3355], ["O", "18h", 0.1462, 0.8538, 0.4768], ["O", "18h", 0.1527, 0.8473, 0.5689], ["O", "18h", 0.1594, 0.8406, 0.7088]], "relaxed_in": "r²SCAN+U (U = 1.7 eV on Mn and 1 eV on V)", "starting_structure": "a calculated one from the Materials Project"}, "ground_state": {"method": "r²SCAN+U", "program": "our DFT code", "energy_above_hull_meV_per_atom": 0, "magnetic_order": "antiferromagnetic"}, "notes_on_the_results": {"notes": ["There are imaginary modes at 2 of the 6 wavevectors that were calculated. The lowest calculated mode is 23i cm⁻¹ at Γ. It has 67% of its kinetic energy on Ba and 32% on O, and moves the atoms mostly perpendicular to c. O moves furthest. So the crystal would probably distort at 0 K, unless zero-point motion prevents it. Heat can make such a structure stable, which harmonic phonons can't show.", "The sums over the modes don't count as values, since they need every mode to be real. With every imaginary mode, which is 0.3% of all, taken as a real one of the same size, the sums over the zone give a mean frequency of 323 cm⁻¹, a zero-point energy of 60.1 meV per atom, and at 298 K an entropy of 24.1 and a heat capacity of 19.8 J/(K·mol of atoms). The lowest gap in the spectrum runs from 206 to 214 cm⁻¹.", "The forces are those of its calculated antiferromagnetic order at 0 K."]}, "run_times": {"this_property": ["Our DFT code, r²SCAN+U single point, 270 runs (spin-polarised): from 51 s (68 atoms, 32 k-points) to 3.7 min (136 atoms, 16 k-points) on 16 vCPUs, summing to 11 h.", "Our DFT code, PBEsol+U single point, 2 runs (68 atoms, spin-polarised): 18 s (12 k-points) and 51 s (40 k-points) on 16 vCPUs (AMD EPYC).", "Our DFT code, PBEsol+U relaxation (68 atoms, 12 k-points, spin-polarised, 8 steps): 42 s on 16 vCPUs (AMD EPYC).", "Our DFT code, PBEsol+U single point with band energies, 2 runs (68 atoms, 40 k-points, spin-polarised): 74 s (bands at 20 k-points) and 97 s (bands at 45 k-points) on 16 vCPUs (AMD EPYC).", "Our DFT code, PBEsol+U DFPT permittivity and Born charges with their ground state (68 atoms, 18 k-points, further k-points of its own for the field's response, spin-polarised): 4.1 min on 16 vCPUs (AMD EPYC).", "phonopy, phonon spectrum and thermal properties from given force constants (34 atoms): 11 s on 4 vCPUs (AMD EPYC).", "phonopy, phonon density of states from given force constants (34 atoms): 4 s on 4 vCPUs (AMD EPYC).", "phonopy, phonon dispersion from given force constants (34 atoms): 2 s on 4 vCPUs (AMD EPYC).", "Together these used 180 vCPU-hours."]}}